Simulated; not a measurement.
{"formula": "LaPtCu2", "space_group": "R3m", "property": "plasma frequency and Fermi velocity", "method": {"name": "r²SCAN", "program": "The DFT code and BoltzTraP2 26.3.1", "known_error": "In our tests on 28 metals, its plasma frequencies missed the measured ones by 13% in the median and were mostly too high, most of all in the magnets Fe and FeSn, at 1.7 and 2.6 times the measured."}, "notes": ["BoltzTraP2 interpolated the bands from 280 irreducible k-points. The sums over the Fermi surface are at 300 K, without spin–orbit coupling. The plasma frequency is Drude's, unscreened. All electrons are taken to have one mean free path λ, which isn't calculated. Correlations that make electrons heavier are left out."], "structure": {"cell": {"a": 4.267, "c": 14.817}, "sites": [["La", "3a", 0, 0, 0], ["Pt", "3a", 0, 0, 0.2078], ["Cu", "3a", 0, 0, 0.4965], ["Cu", "3a", 0, 0, 0.802]], "relaxed_in": "r²SCAN", "starting_structure": "a calculated one from the Alexandria database"}, "values": {"plasma_frequency_eV": 3.93, "rms_fermi_velocity_1e5_m_per_s": 5.59, "resistivity_times_mean_free_path_1e-16_ohm_m2": 18.8, "lowest_plasma_frequency_eV": 2.55, "highest_plasma_frequency_eV": 4.47, "resistivity_times_mean_free_path_along_best_axis_1e-16_ohm_m2": 15.1, "resistivity_times_mean_free_path_along_worst_axis_1e-16_ohm_m2": 36.2}, "ground_state": {"method": "r²SCAN", "program": "dft", "energy_above_hull_meV_per_atom": 95, "magnetic_order": "none"}, "notes_on_the_results": {"notes": ["The plasma frequency is 4.47 eV in the ab plane and 2.55 along c, with a root mean square of 3.93. On their own k-mesh, these sums have 0.37 states per eV and atom at the Fermi level.", "The resistivity times λ is 15.1 × 10⁻¹⁶ Ω m² in the ab plane and 36.2 along c, with a harmonic mean of 18.8."]}, "run_times": {"this_property": ["r²SCAN single point with band energies, 3 runs (4 atoms, 675 k-points): from 14 s (bands at 146 k-points) to 24 s (bands at 320 k-points) on 4 vCPUs (AMD EPYC), summing to 57 s.", "BoltzTraP2, band interpolation and Boltzmann transport, 2 runs (4 atoms, 3 bands): 5 s (280 irreducible k-points) and 6 s (146 irreducible k-points) on 4 vCPUs (AMD EPYC).", "Together these used 4.5 vCPU-minutes."]}}